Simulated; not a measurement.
{"formula": "Sc4Zr2Sn3N3", "space_group": "C2/c", "property": "band gap", "method": {"name": "HSE06, without phonons or spin–orbit coupling, but for the values that name the coupling", "program": "dft", "known_error": "In our tests HSE06 closed several narrow gaps, of up to 0.3 eV, and an optical one of 0.75 eV. A zero can also be false where the real crystal has a lower symmetry."}, "notes": ["The calculation keeps the crystal's symmetry, so it could miss a gap that needs orbitals or charges to order, or atoms to pair."], "structure": {"cell": {"a": 9.926, "b": 5.736, "c": 14.776, "beta": 102.9}, "sites": [["Sc", "8f", 0.1108, 0.0809, 0.0825], ["Sc", "8f", 0.2215, 0.0847, 0.4175], ["Zr", "8f", 0.0567, 0.4163, 0.9182], ["Sn", "4e", 0, 0.9154, 0.25], ["Sn", "8f", 0.166, 0.4171, 0.2498], ["N", "4c", 0.25, 0.25, 0], ["N", "8f", 0.0842, 0.2473, 0.5]], "relaxed_in": "r²SCAN", "starting_structure": "a calculated one from the Open Quantum Materials Database"}, "values": {"band_gap_eV": 0.0, "band_gap_with_spin_orbit_eV": 0.0}, "ground_state": {"method": "r²SCAN", "program": "dft", "energy_above_hull_meV_per_atom": 59, "band_gap_eV": 0.0, "band_gap_with_spin_orbit_eV": 0.0, "magnetic_order": "none"}, "notes_on_the_results": {"notes": ["When HSE06 is made self-consistent with spin–orbit coupling, there is still no gap."]}, "run_times": {"this_property": ["HSE06 single point with band energies (24 atoms, 36 k-points, bands at 11 k-points): 55 s on 16 vCPUs (AMD EPYC).", "r²SCAN+SOC single point with band energies (24 atoms, 72 k-points, with a search for the band edges over many further k-points): 66 s on 16 vCPUs (Intel Xeon).", "HSE06+SOC single point with band energies (24 atoms, 36 k-points, bands at 3 k-points): 21 min on 16 vCPUs (Intel Xeon).", "Together these used 6.0 vCPU-hours."]}}